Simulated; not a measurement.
{"material": "amorphous Al₀.₆Sc₀.₄O₁.₅ on GaSb", "family": "amorphous insulators on silicon, germanium and other cubic channels", "design": {"channel": "GaSb", "host": "Al", "guest": "Sc", "share": 0.4, "nitrogen": 0}, "what": "one periodic stack of amorphous Al₀.₆Sc₀.₄O₁.₅ and GaSb(001), with two interfaces", "formula": "Al42Ga48Sc28O117Sb40", "method": "A stack is periodic, with two abrupt interfaces on GaSb(001), and has no native oxide, interlayer, hydrogen or fixed charge. Both of the channel's faces end in Ga. The insulator has just enough extra anions to take the electrons of the faces' cut bonds. The insulator was melted and quenched between the faces by the learned potential PET-MAD, with every mass set to 25 u, under restraints that keep the channel whole, its back bonds free of anions, the anions apart and the film unpolarised. Then r²SCAN relaxed it for up to about eight steps at one k-point, with the channel's inner planes held, and lined up the two sides by the potentials at their atoms. The insulator's edges are medians over 6 cells of the glass alone, which PET-MAD quenched and r²SCAN relaxed. They are from PBE0 with 1/ε∞ of exact exchange, in one snapshot of PET-MAD's zero-point and 300 K vibrations. The channel's edges are HSE06's at r²SCAN's lattice, with the valence edge raised as spin–orbit coupling raises r²SCAN's. The code is our DFT code, but for the channel's lattice and spin–orbit shift and the glass's ε∞, which are VASP's.", "check_against_measurements": {"summary": "This method failed its check, against internal photoemission from one group on 12 channels and photoemission from seven groups on silicon. Between channels, a change in the insulator's conduction edge over the channel's valence edge was 0.68 eV off (root mean square), where 0.5 was allowed and predicting no change gives 0.70. A change of insulator was 0.69 eV off for electrons, against 0.64, and 0.87 for holes, against 0.92. Without silica, both were about twice as far off as predicting no change. Against internal photoemission, the conduction edges of insulators other than silica lay 0.5 eV too low on silicon, on average, and 0.5 eV too high on germanium. Barriers for holes were 0.7 eV too high on average, and Al₂O₃'s and HfO₂'s on silicon 0.9 to 2.3 eV too high. Nine of the alloy channels weren't compared, SiGe among them. The channel's gap, which the barrier for electrons subtracts, is unchecked, as are the density, the permittivity and the bonds.", "properties": {}}, "caveats": ["The potential feels no long-range field, and it sets where the ions near the interface end up, and so the interface's dipole. Melting eight pairs again in r²SCAN moved their mean barriers by up to 0.7 eV, and the standard errors leave that out.", "A stack has a gap if r²SCAN gives it over 0.3 eV at its one k-point. The others are averaged in, and the mean is unsound if they are the majority.", "By our own rule, a cell is partly crystallised if its cations' strongest Bragg peak is over half a perfect crystal's. Glassy ones have 0.15 to 0.4 of it, and some lie between.", "The hybrid's gaps of these glasses can miss those of real films by about 2 eV either way. Silica's is 9.9 eV against a measured 8.9 (Afanas'ev and Stesmans, 2000)."], "against_photoemission": "This very pair wasn't compared. In the check's Al₂O₃ on GaSb, the insulator's conduction edge over the channel's valence edge is within 0.1 eV of one group's measured value, and the barrier for holes is 1.14 eV above what follows from that group's gap of the insulator. This design may miss by another amount.", "this_stack": {"electron_barrier_ev": 2.214, "hole_barrier_ev": 3.786, "r2scan_gap_at_one_k_point_ev": 1.086}, "mean_of_all_stacks": {"electron_barrier_ev": 2.266, "hole_barrier_ev": 3.733, "percent_with_a_gap": 100.0}, "partly_crystallised": false, "strongest_bragg_peak_of_the_cations": 0.156, "mean_atom_of_the_channel_faces": {"bonds_to_insulator_anions": 2.0, "bonds_to_insulator_cations": 0.25, "bonds_along_the_face": 0.0, "share_with_under_four_bonds": 0.125}, "largest_force_left_ev_angstrom": 0.078, "quench_ps": 13.8, "structure_from_learned_potential": {"lattice_angstrom": [[12.272, 0.0, 0.0], [0.0, 12.272, 0.0], [0.0, 0.0, 33.47]], "sites_fractional": [["Ga", 0.0563, 0.0612, 0.455], ["Ga", 0.2503, 0.2427, 0.4552], ["Ga", 0.9809, 0.4842, 0.4526], ["Ga", 0.2569, 0.7667, 0.4646], ["Ga", 0.4303, 0.9887, 0.4745], ["Ga", 0.774, 0.2841, 0.4578], ["Ga", 0.5147, 0.5225, 0.4492], ["Ga", 0.7076, 0.7289, 0.4484], ["Sb", 0.1274, 0.3757, 0.4103], ["Sb", 0.3818, 0.1227, 0.413], ["Sb", 0.1287, 0.883, 0.4158], ["Sb", 0.3648, 0.6334, 0.4123], ["Sb", 0.6338, 0.3813, 0.4091], ["Sb", 0.8755, 0.1286, 0.4166], ["Sb", 0.6026, 0.8907, 0.4168], ["Sb", 0.8719, 0.6296, 0.4113], ["Ga", 0.9996, 0.2493, 0.3667], ["Ga", 0.2519, 0.0021, 0.3669], ["Ga", 0.0023, 0.7568, 0.3681], ["Ga", 0.2515, 0.5024, 0.3662], ["Ga", 0.504, 0.2514, 0.3668], ["Ga", 0.7444, 0.994, 0.3696], ["Ga", 0.4998, 0.7543, 0.368], ["Ga", 0.7559, 0.5043, 0.364], ["Sb", 0.125, 0.125, 0.3208], ["Sb", 0.375, 0.375, 0.3208], ["Sb", 0.125, 0.625, 0.3208], ["Sb", 0.375, 0.875, 0.3208], ["Sb", 0.625, 0.125, 0.3208], ["Sb", 0.875, 0.375, 0.3208], ["Sb", 0.625, 0.625, 0.3208], ["Sb", 0.875, 0.875, 0.3208], ["Ga", 0.0, 0.0, 0.275], ["Ga", 0.25, 0.25, 0.275], ["Ga", 0.0, 0.5, 0.275], ["Ga", 0.25, 0.75, 0.275], ["Ga", 0.5, 0.0, 0.275], ["Ga", 0.75, 0.25, 0.275], ["Ga", 0.5, 0.5, 0.275], ["Ga", 0.75, 0.75, 0.275], ["Sb", 0.125, 0.375, 0.2292], ["Sb", 0.375, 0.125, 0.2292], ["Sb", 0.125, 0.875, 0.2292], ["Sb", 0.375, 0.625, 0.2292], ["Sb", 0.625, 0.375, 0.2292], ["Sb", 0.875, 0.125, 0.2292], ["Sb", 0.625, 0.875, 0.2292], ["Sb", 0.875, 0.625, 0.2292], ["Ga", 0.0, 0.25, 0.1833], ["Ga", 0.25, 0.0, 0.1833], ["Ga", 0.0, 0.75, 0.1833], ["Ga", 0.25, 0.5, 0.1833], ["Ga", 0.5, 0.25, 0.1833], ["Ga", 0.75, 0.0, 0.1833], ["Ga", 0.5, 0.75, 0.1833], ["Ga", 0.75, 0.5, 0.1833], ["Sb", 0.125, 0.125, 0.1375], ["Sb", 0.375, 0.375, 0.1375], ["Sb", 0.125, 0.625, 0.1375], ["Sb", 0.375, 0.875, 0.1375], ["Sb", 0.625, 0.125, 0.1375], ["Sb", 0.875, 0.375, 0.1375], ["Sb", 0.625, 0.625, 0.1375], ["Sb", 0.875, 0.875, 0.1375], ["Ga", 0.0112, 0.9891, 0.0941], ["Ga", 0.2516, 0.2491, 0.0898], ["Ga", 0.0039, 0.5, 0.087], ["Ga", 0.2556, 0.7417, 0.089], ["Ga", 0.5032, 0.9979, 0.0929], ["Ga", 0.7486, 0.2537, 0.0915], ["Ga", 0.5044, 0.4982, 0.0901], ["Ga", 0.7588, 0.7413, 0.0899], ["Sb", 0.1395, 0.379, 0.0393], ["Sb", 0.3783, 0.1162, 0.0465], ["Sb", 0.1131, 0.8547, 0.0445], ["Sb", 0.3909, 0.6263, 0.0405], ["Sb", 0.6198, 0.3661, 0.0431], ["Sb", 0.8925, 0.1267, 0.053], ["Sb", 0.6333, 0.877, 0.0496], ["Sb", 0.8783, 0.6204, 0.0367], ["Ga", 0.039, 0.2117, 0.0045], ["Ga", 0.2393, 0.9896, 0.0063], ["Ga", 0.9562, 0.7833, 0.9875], ["Ga", 0.2939, 0.4792, 0.9916], ["Ga", 0.4695, 0.2494, 0.9933], ["Ga", 0.7872, 0.9845, 0.0112], ["Ga", 0.5479, 0.7384, 0.9979], ["Ga", 0.722, 0.5103, 0.9944], ["O", 0.4042, 0.0902, 0.7939], ["Sc", 0.7668, 0.5049, 0.6024], ["Sc", 0.8862, 0.1228, 0.9167], ["Sc", 0.589, 0.9642, 0.5791], ["Al", 0.369, 0.4028, 0.5219], ["O", 0.5216, 0.654, 0.5749], ["O", 0.8344, 0.7204, 0.7645], ["Al", 0.3543, 0.8296, 0.5921], ["Sc", 0.3742, 0.699, 0.8329], ["Sc", 0.3494, 0.957, 0.6612], ["O", 0.442, 0.289, 0.656], ["Al", 0.0385, 0.4085, 0.7593], ["Al", 0.7169, 0.4713, 0.6853], ["Al", 0.0756, 0.9794, 0.7733], ["O", 0.6489, 0.6379, 0.9777], ["Sc", 0.3783, 0.5841, 0.5781], ["Al", 0.8507, 0.5812, 0.7547], ["O", 0.7591, 0.5862, 0.713], ["Sc", 0.2863, 0.9789, 0.8143], ["O", 0.3938, 0.5544, 0.8619], ["O", 0.1239, 0.0441, 0.8182], ["Sc", 0.9387, 0.1991, 0.738], ["Al", 0.9606, 0.1492, 0.5809], ["O", 0.2606, 0.4351, 0.6981], ["O", 0.8289, 0.866, 0.9795], ["Al", 0.7059, 0.4911, 0.8303], ["Al", 0.2922, 0.555, 0.6726], ["Sc", 0.6157, 0.7415, 0.6207], ["Al", 0.4693, 0.4301, 0.8498], ["O", 0.4042, 0.3259, 0.8151], ["O", 0.6182, 0.138, 0.5775], ["O", 0.6753, 0.5956, 0.8648], ["O", 0.6016, 0.0152, 0.7623], ["Sc", 0.6418, 0.1542, 0.9425], ["Sc", 0.8815, 0.7577, 0.6522], ["O", 0.6264, 0.5044, 0.6456], ["O", 0.4589, 0.4098, 0.565], ["Al", 0.7076, 0.366, 0.904], ["Sc", 0.8486, 0.9253, 0.829], ["O", 0.0584, 0.0938, 0.7391], ["O", 0.502, 0.552, 0.9298], ["Al", 0.7282, 0.2142, 0.6998], ["O", 0.7942, 0.0863, 0.8213], ["Sc", 0.5926, 0.3457, 0.7637], ["O", 0.6554, 0.2509, 0.653], ["O", 0.429, 0.7968, 0.6356], ["Al", 0.9632, 0.9013, 0.5952], ["O", 0.3519, 0.8678, 0.4824], ["O", 0.3964, 0.3731, 0.9753], ["Al", 0.3051, 0.2485, 0.8839], ["Al", 0.7005, 0.229, 0.6052], ["Al", 0.2689, 0.8723, 0.9101], ["O", 0.1996, 0.0105, 0.6719], ["Sc", 0.3653, 0.0539, 0.5685], ["O", 0.7586, 0.0586, 0.963], ["O", 0.5205, 0.218, 0.7307], ["O", 0.7953, 0.5027, 0.7909], ["O", 0.2693, 0.7139, 0.5894], ["O", 0.5893, 0.7355, 0.6821], ["O", 0.7547, 0.7643, 0.4986], ["O", 0.6022, 0.2109, 0.8074], ["Sc", 0.3848, 0.3164, 0.7109], ["Al", 0.2112, 0.5801, 0.7872], ["O", 0.3895, 0.6247, 0.702], ["Al", 0.0712, 0.4467, 0.5928], ["O", 0.4742, 0.4352, 0.7356], ["Al", 0.4643, 0.0585, 0.9087], ["Sc", 0.9456, 0.3322, 0.6542], ["Al", 0.8972, 0.825, 0.7384], ["O", 0.6681, 0.8111, 0.5649], ["O", 0.1731, 0.6959, 0.4994], ["Sc", 0.2578, 0.8133, 0.7507], ["O", 0.2714, 0.253, 0.7509], ["Al", 0.4855, 0.3978, 0.9307], ["Al", 0.162, 0.23, 0.535], ["O", 0.6967, 0.3599, 0.7175], ["O", 0.2126, 0.2205, 0.6701], ["O", 0.0458, 0.5005, 0.5022], ["O", 0.1236, 0.3631, 0.5553], ["O", 0.9493, 0.2007, 0.8667], ["O", 0.1807, 0.6552, 0.7435], ["Sc", 0.8461, 0.2551, 0.8283], ["Al", 0.9814, 0.8917, 0.9018], ["Al", 0.1387, 0.6883, 0.612], ["Sc", 0.9654, 0.3662, 0.5291], ["O", 0.9583, 0.31, 0.7847], ["Sc", 0.5125, 0.4046, 0.6246], ["O", 0.8844, 0.3774, 0.4752], ["Al", 0.4832, 0.0816, 0.7486], ["O", 0.9265, 0.4307, 0.5827], ["Sc", 0.1546, 0.1054, 0.6253], ["O", 0.223, 0.9577, 0.9494], ["Al", 0.6592, 0.7387, 0.8577], ["O", 0.5545, 0.6642, 0.7603], ["Al", 0.7419, 0.9501, 0.6657], ["O", 0.0909, 0.4206, 0.6429], ["Sc", 0.0989, 0.1472, 0.8608], ["O", 0.0446, 0.3334, 0.7129], ["O", 0.8618, 0.9123, 0.6348], ["O", 0.688, 0.0735, 0.6831], ["Sc", 0.6765, 0.724, 0.7325], ["O", 0.9834, 0.7482, 0.7033], ["O", 0.6404, 0.9057, 0.632], ["O", 0.5158, 0.7636, 0.8604], ["O", 0.4719, 0.1332, 0.9531], ["O", 0.4497, 0.8969, 0.5625], ["O", 0.0026, 0.18, 0.952], ["Al", 0.1605, 0.3478, 0.6802], ["O", 0.7292, 0.4832, 0.9365], ["O", 0.7596, 0.2321, 0.9123], ["Al", 0.4481, 0.7477, 0.6847], ["O", 0.0078, 0.205, 0.5354], ["O", 0.3779, 0.3647, 0.895], ["Al", 0.7749, 0.868, 0.5339], ["O", 0.2103, 0.1653, 0.9088], ["O", 0.2094, 0.8727, 0.863], ["O", 0.0448, 0.0239, 0.9047], ["O", 0.346, 0.7397, 0.9088], ["O", 0.0281, 0.0269, 0.5938], ["O", 0.5755, 0.4532, 0.811], ["O", 0.1524, 0.1105, 0.994], ["O", 0.2916, 0.5213, 0.5301], ["Al", 0.6476, 0.6048, 0.9228], ["O", 0.9901, 0.5396, 0.7398], ["O", 0.1135, 0.8382, 0.7839], ["O", 0.6879, 0.7509, 0.91], ["O", 0.7059, 0.2526, 0.5074], ["O", 0.2823, 0.2956, 0.5066], ["O", 0.1681, 0.4385, 0.7846], ["O", 0.4054, 0.0682, 0.7034], ["Al", 0.4747, 0.8153, 0.9071], ["O", 0.4444, 0.0765, 0.517], ["O", 0.5307, 0.8292, 0.9542], ["O", 0.1513, 0.1496, 0.4829], ["O", 0.4843, 0.4253, 0.4907], ["O", 0.3474, 0.8339, 0.7986], ["Sc", 0.7172, 0.9039, 0.9306], ["O", 0.5858, 0.3085, 0.9544], ["O", 0.7721, 0.3813, 0.856], ["O", 0.7887, 0.8485, 0.702], ["O", 0.0207, 0.2192, 0.6206], ["O", 0.4167, 0.1529, 0.8711], ["Al", 0.0754, 0.6401, 0.7101], ["O", 0.7289, 0.8294, 0.8285], ["O", 0.3536, 0.5898, 0.7853], ["O", 0.0255, 0.7777, 0.6158], ["O", 0.6697, 0.3594, 0.5871], ["O", 0.6041, 0.0208, 0.9067], ["O", 0.3694, 0.5154, 0.6305], ["Sc", 0.6367, 0.6719, 0.5304], ["O", 0.0185, 0.8027, 0.9392], ["O", 0.7119, 0.9978, 0.5284], ["Sc", 0.6138, 0.3944, 0.5327], ["Al", 0.1317, 0.0846, 0.9422], ["O", 0.4535, 0.0551, 0.6219], ["O", 0.2302, 0.9794, 0.7566], ["O", 0.2288, 0.1516, 0.5719], ["O", 0.7738, 0.6683, 0.621], ["O", 0.363, 0.8439, 0.7067], ["O", 0.9307, 0.9339, 0.7701], ["Al", 0.1558, 0.5755, 0.5245], ["O", 0.7022, 0.5273, 0.5428], ["O", 0.9884, 0.8354, 0.8532], ["O", 0.847, 0.9528, 0.8958], ["Al", 0.467, 0.1921, 0.8233], ["O", 0.2675, 0.5443, 0.9447], ["Al", 0.7169, 0.1351, 0.5384], ["O", 0.1889, 0.6669, 0.8284], ["Al", 0.4529, 0.573, 0.748], ["Al", 0.6894, 0.1049, 0.7856], ["Sc", 0.2176, 0.1111, 0.7187], ["O", 0.8679, 0.219, 0.6847], ["Al", 0.3669, 0.5908, 0.9133], ["O", 0.5729, 0.3891, 0.8855], ["Al", 0.2624, 0.3205, 0.7968], ["O", 0.3965, 0.9373, 0.8984], ["O", 0.2736, 0.9446, 0.6032], ["Sc", 0.5236, 0.1449, 0.6644], ["O", 0.9049, 0.8804, 0.5499], ["O", 0.8179, 0.1747, 0.578], ["Al", 0.1162, 0.7932, 0.8338], ["O", 0.2147, 0.2602, 0.8411], ["O", 0.1626, 0.6321, 0.6632], ["O", 0.8296, 0.4423, 0.6539], ["O", 0.7706, 0.1836, 0.752], ["O", 0.1105, 0.5793, 0.5778], ["O", 0.6017, 0.6313, 0.4718]]}, "structure_after_r2scan": {"lattice_angstrom": [[12.272, 0.0, 0.0], [0.0, 12.272, 0.0], [0.0, 0.0, 33.47]], "sites_fractional": [["Ga", 0.0478, 0.0625, 0.4551], ["Ga", 0.2393, 0.2435, 0.4569], ["Ga", 0.9716, 0.4832, 0.4545], ["Ga", 0.2471, 0.7675, 0.4661], ["Ga", 0.4114, 0.9912, 0.477], ["Ga", 0.7647, 0.2835, 0.4596], ["Ga", 0.5068, 0.5213, 0.4501], ["Ga", 0.7001, 0.7274, 0.4504], ["Sb", 0.1209, 0.378, 0.4117], ["Sb", 0.3739, 0.1241, 0.4152], ["Sb", 0.1236, 0.8859, 0.4165], ["Sb", 0.3589, 0.635, 0.4134], ["Sb", 0.6287, 0.3825, 0.4101], ["Sb", 0.8688, 0.1294, 0.4176], ["Sb", 0.5988, 0.8895, 0.4174], ["Sb", 0.866, 0.6304, 0.4131], ["Ga", 0.9974, 0.2481, 0.3672], ["Ga", 0.2502, 0.0014, 0.3671], ["Ga", 0.9995, 0.7552, 0.3684], ["Ga", 0.2497, 0.5017, 0.3665], ["Ga", 0.502, 0.2494, 0.3675], ["Ga", 0.7415, 0.9903, 0.3695], ["Ga", 0.4979, 0.7527, 0.3682], ["Ga", 0.7544, 0.5033, 0.3645], ["Sb", 0.125, 0.125, 0.3208], ["Sb", 0.375, 0.375, 0.3208], ["Sb", 0.125, 0.625, 0.3208], ["Sb", 0.375, 0.875, 0.3208], ["Sb", 0.625, 0.125, 0.3208], ["Sb", 0.875, 0.375, 0.3208], ["Sb", 0.625, 0.625, 0.3208], ["Sb", 0.875, 0.875, 0.3208], ["Ga", 0.0, 0.0, 0.275], ["Ga", 0.25, 0.25, 0.275], ["Ga", 0.0, 0.5, 0.275], ["Ga", 0.25, 0.75, 0.275], ["Ga", 0.5, 0.0, 0.275], ["Ga", 0.75, 0.25, 0.275], ["Ga", 0.5, 0.5, 0.275], ["Ga", 0.75, 0.75, 0.275], ["Sb", 0.125, 0.375, 0.2292], ["Sb", 0.375, 0.125, 0.2292], ["Sb", 0.125, 0.875, 0.2292], ["Sb", 0.375, 0.625, 0.2292], ["Sb", 0.625, 0.375, 0.2292], ["Sb", 0.875, 0.125, 0.2292], ["Sb", 0.625, 0.875, 0.2292], ["Sb", 0.875, 0.625, 0.2292], ["Ga", 0.0, 0.25, 0.1833], ["Ga", 0.25, 0.0, 0.1833], ["Ga", 0.0, 0.75, 0.1833], ["Ga", 0.25, 0.5, 0.1833], ["Ga", 0.5, 0.25, 0.1833], ["Ga", 0.75, 0.0, 0.1833], ["Ga", 0.5, 0.75, 0.1833], ["Ga", 0.75, 0.5, 0.1833], ["Sb", 0.125, 0.125, 0.1375], ["Sb", 0.375, 0.375, 0.1375], ["Sb", 0.125, 0.625, 0.1375], ["Sb", 0.375, 0.875, 0.1375], ["Sb", 0.625, 0.125, 0.1375], ["Sb", 0.875, 0.375, 0.1375], ["Sb", 0.625, 0.625, 0.1375], ["Sb", 0.875, 0.875, 0.1375], ["Ga", 0.0107, 0.9897, 0.0945], ["Ga", 0.2496, 0.2506, 0.0902], ["Ga", 0.0042, 0.4998, 0.0872], ["Ga", 0.2546, 0.7419, 0.0895], ["Ga", 0.5002, 0.0003, 0.0936], ["Ga", 0.7472, 0.2542, 0.0922], ["Ga", 0.502, 0.4997, 0.0896], ["Ga", 0.7577, 0.7414, 0.0906], ["Sb", 0.1388, 0.3808, 0.0392], ["Sb", 0.3746, 0.1168, 0.0469], ["Sb", 0.1093, 0.8525, 0.0453], ["Sb", 0.3878, 0.6287, 0.0399], ["Sb", 0.6176, 0.3639, 0.0426], ["Sb", 0.8896, 0.1274, 0.0545], ["Sb", 0.6292, 0.8767, 0.0511], ["Sb", 0.8746, 0.6191, 0.0375], ["Ga", 0.0353, 0.2132, 0.0068], ["Ga", 0.234, 0.99, 0.0084], ["Ga", 0.9512, 0.7823, 0.9898], ["Ga", 0.2905, 0.4833, 0.9907], ["Ga", 0.4656, 0.2529, 0.9946], ["Ga", 0.7829, 0.9847, 0.0142], ["Ga", 0.5454, 0.7415, 0.9982], ["Ga", 0.7183, 0.5107, 0.9958], ["O", 0.3888, 0.0858, 0.7982], ["Sc", 0.7539, 0.4997, 0.6042], ["Sc", 0.8795, 0.1215, 0.9197], ["Sc", 0.5774, 0.9599, 0.582], ["Al", 0.3571, 0.4031, 0.5231], ["O", 0.5078, 0.6513, 0.5778], ["O", 0.814, 0.7096, 0.7668], ["Al", 0.3406, 0.8296, 0.5945], ["Sc", 0.43, 0.6905, 0.8202], ["Sc", 0.3359, 0.9545, 0.6644], ["O", 0.433, 0.2845, 0.6585], ["Al", 0.024, 0.4027, 0.7622], ["Al", 0.6999, 0.4623, 0.687], ["Al", 0.0664, 0.9729, 0.7768], ["O", 0.6438, 0.6375, 0.9801], ["Sc", 0.3634, 0.5835, 0.58], ["Al", 0.8324, 0.5701, 0.7574], ["O", 0.7345, 0.575, 0.7173], ["Sc", 0.2712, 0.965, 0.8179], ["O", 0.396, 0.5685, 0.861], ["O", 0.1145, 0.0405, 0.8213], ["Sc", 0.9251, 0.1919, 0.742], ["Al", 0.9479, 0.1471, 0.583], ["O", 0.2484, 0.4311, 0.7003], ["O", 0.8235, 0.8648, 0.9828], ["Al", 0.6915, 0.4841, 0.8343], ["Al", 0.2754, 0.5505, 0.674], ["Sc", 0.603, 0.735, 0.6231], ["Al", 0.4557, 0.4334, 0.8505], ["O", 0.3915, 0.3266, 0.8159], ["O", 0.6043, 0.1342, 0.5786], ["O", 0.6676, 0.5959, 0.8663], ["O", 0.5858, 0.0126, 0.7675], ["Sc", 0.6353, 0.1512, 0.9444], ["Sc", 0.8686, 0.7529, 0.6557], ["O", 0.6107, 0.4985, 0.6475], ["O", 0.4455, 0.4076, 0.5665], ["Al", 0.6907, 0.3609, 0.9087], ["Sc", 0.8432, 0.9283, 0.8329], ["O", 0.0464, 0.0873, 0.7432], ["O", 0.4966, 0.5568, 0.931], ["Al", 0.7182, 0.2061, 0.7021], ["O", 0.7831, 0.0866, 0.8243], ["Sc", 0.5816, 0.3431, 0.766], ["O", 0.6479, 0.2404, 0.655], ["O", 0.4154, 0.7958, 0.638], ["Al", 0.9491, 0.899, 0.5995], ["O", 0.3472, 0.8628, 0.4851], ["O", 0.3939, 0.3757, 0.9756], ["Al", 0.2947, 0.2536, 0.8859], ["Al", 0.6864, 0.2247, 0.6064], ["Al", 0.2622, 0.8715, 0.9128], ["O", 0.1864, 0.0082, 0.6747], ["Sc", 0.3528, 0.0549, 0.5721], ["O", 0.7515, 0.0572, 0.966], ["O", 0.5045, 0.2145, 0.7347], ["O", 0.7794, 0.4896, 0.7936], ["O", 0.2556, 0.7136, 0.5928], ["O", 0.572, 0.7269, 0.6861], ["O", 0.7426, 0.7607, 0.5016], ["O", 0.589, 0.2103, 0.8102], ["Sc", 0.3721, 0.311, 0.713], ["Al", 0.1928, 0.5761, 0.7924], ["O", 0.3726, 0.6217, 0.7033], ["Al", 0.0583, 0.4445, 0.5954], ["O", 0.4655, 0.4318, 0.7353], ["Al", 0.4557, 0.0633, 0.9105], ["Sc", 0.9323, 0.327, 0.6579], ["Al", 0.8797, 0.816, 0.7424], ["O", 0.6543, 0.807, 0.5678], ["O", 0.1648, 0.6967, 0.5018], ["Sc", 0.2459, 0.8043, 0.7542], ["O", 0.259, 0.2489, 0.7532], ["Al", 0.4769, 0.4038, 0.9304], ["Al", 0.1506, 0.2289, 0.5371], ["O", 0.6842, 0.3505, 0.7191], ["O", 0.1998, 0.217, 0.6731], ["O", 0.0346, 0.5, 0.5047], ["O", 0.1109, 0.361, 0.5581], ["O", 0.9415, 0.198, 0.8692], ["O", 0.1645, 0.6507, 0.7471], ["Sc", 0.8339, 0.2543, 0.8328], ["Al", 0.9751, 0.8926, 0.9046], ["Al", 0.1248, 0.686, 0.6147], ["Sc", 0.9542, 0.365, 0.5311], ["O", 0.9442, 0.3041, 0.7875], ["Sc", 0.4947, 0.4023, 0.6259], ["O", 0.8742, 0.3771, 0.4776], ["Al", 0.4675, 0.0776, 0.7528], ["O", 0.9132, 0.431, 0.5847], ["Sc", 0.1411, 0.1036, 0.6281], ["O", 0.2174, 0.9595, 0.9517], ["Al", 0.6668, 0.7395, 0.8623], ["O", 0.5248, 0.6651, 0.7673], ["Al", 0.7271, 0.9433, 0.6696], ["O", 0.0768, 0.417, 0.6457], ["Sc", 0.0909, 0.1465, 0.8634], ["O", 0.0318, 0.328, 0.7158], ["O", 0.8493, 0.9088, 0.6399], ["O", 0.6733, 0.0654, 0.6878], ["Sc", 0.6591, 0.7155, 0.7355], ["O", 0.9662, 0.7406, 0.7072], ["O", 0.6277, 0.8984, 0.6356], ["O", 0.5234, 0.7707, 0.8639], ["O", 0.465, 0.1361, 0.9556], ["O", 0.4372, 0.897, 0.5656], ["O", 0.9964, 0.179, 0.9548], ["Al", 0.1471, 0.3441, 0.683], ["O", 0.7227, 0.4824, 0.9388], ["O", 0.7524, 0.2278, 0.9141], ["Al", 0.4313, 0.7448, 0.6864], ["O", 0.9966, 0.2031, 0.5379], ["O", 0.3672, 0.3729, 0.8946], ["Al", 0.7617, 0.8635, 0.5368], ["O", 0.2024, 0.1699, 0.9118], ["O", 0.197, 0.8656, 0.8669], ["O", 0.0391, 0.0243, 0.9076], ["O", 0.3457, 0.7483, 0.9168], ["O", 0.0135, 0.0244, 0.5972], ["O", 0.5616, 0.4556, 0.8116], ["O", 0.1473, 0.1112, 0.9968], ["O", 0.2787, 0.5205, 0.5323], ["Al", 0.644, 0.6043, 0.925], ["O", 0.9725, 0.5324, 0.7421], ["O", 0.1114, 0.8369, 0.79], ["O", 0.7008, 0.7454, 0.9135], ["O", 0.6947, 0.2498, 0.5094], ["O", 0.2704, 0.2955, 0.5088], ["O", 0.1527, 0.4325, 0.7868], ["O", 0.3926, 0.0643, 0.7069], ["Al", 0.4692, 0.8237, 0.9084], ["O", 0.4241, 0.0773, 0.5199], ["O", 0.5403, 0.834, 0.9534], ["O", 0.1403, 0.15, 0.4845], ["O", 0.4735, 0.427, 0.4927], ["O", 0.3406, 0.8187, 0.8018], ["Sc", 0.7106, 0.9007, 0.935], ["O", 0.5826, 0.312, 0.9505], ["O", 0.7597, 0.378, 0.8606], ["O", 0.7704, 0.8392, 0.7059], ["O", 0.0064, 0.217, 0.6231], ["O", 0.4088, 0.1608, 0.8745], ["Al", 0.0602, 0.634, 0.7137], ["O", 0.7272, 0.8295, 0.8305], ["O", 0.3357, 0.5779, 0.786], ["O", 0.0116, 0.7749, 0.6198], ["O", 0.655, 0.3556, 0.5893], ["O", 0.595, 0.0218, 0.909], ["O", 0.3539, 0.512, 0.6323], ["Sc", 0.6227, 0.6696, 0.5319], ["O", 0.0134, 0.8043, 0.942], ["O", 0.6991, 0.9929, 0.531], ["Sc", 0.6009, 0.3913, 0.5342], ["Al", 0.1258, 0.0862, 0.9448], ["O", 0.4422, 0.0517, 0.6259], ["O", 0.2209, 0.9726, 0.7591], ["O", 0.2152, 0.1508, 0.5749], ["O", 0.7595, 0.6633, 0.6253], ["O", 0.3498, 0.8403, 0.7097], ["O", 0.9221, 0.9233, 0.7733], ["Al", 0.1434, 0.5761, 0.5265], ["O", 0.6867, 0.5249, 0.546], ["O", 0.9773, 0.8359, 0.8564], ["O", 0.8403, 0.9542, 0.8993], ["Al", 0.4524, 0.1923, 0.8253], ["O", 0.2658, 0.5464, 0.9435], ["Al", 0.7043, 0.1309, 0.5398], ["O", 0.144, 0.6482, 0.8322], ["Al", 0.4318, 0.5649, 0.7479], ["Al", 0.6759, 0.1028, 0.7892], ["Sc", 0.2039, 0.1066, 0.7223], ["O", 0.8581, 0.2117, 0.6883], ["Al", 0.3635, 0.6015, 0.9126], ["O", 0.5631, 0.3971, 0.8849], ["Al", 0.2488, 0.3191, 0.7985], ["O", 0.3872, 0.9427, 0.8989], ["O", 0.2609, 0.9447, 0.6061], ["Sc", 0.513, 0.1394, 0.6681], ["O", 0.8893, 0.8743, 0.5549], ["O", 0.8046, 0.1708, 0.58], ["Al", 0.1027, 0.7818, 0.8387], ["O", 0.2043, 0.2602, 0.8433], ["O", 0.1469, 0.6283, 0.666], ["O", 0.8146, 0.4365, 0.6564], ["O", 0.7571, 0.1767, 0.7544], ["O", 0.0989, 0.5774, 0.5805], ["O", 0.5928, 0.6301, 0.4734]]}, "definitions": "The barrier for holes is the channel's valence edge less the insulator's, and that for electrons is the insulator's conduction edge less the channel's. By our own rule, the glass's valence edge passes over one filled level for every 20 anions, which in oxides usually puts it 0.2 to 0.7 eV under the highest, and with nitrogen can put it further. Its conduction edge passes over up to as many empty levels that are spread over fewer than ten atoms.", "run_times": ["r²SCAN and HSE06 on the channel's crystal in our DFT code (8 atoms): 64 s on 16 vCPUs (AMD EPYC).", "melt, quench and vibrations of the glass with PET-MAD, 6 runs (120 atoms): 1,468 to 2,858 s each on 4 vCPUs (AMD EPYC, Intel Xeon).", "r²SCAN relaxation of the glass in our DFT code, 6 runs (120 atoms): 139 to 681 s each on 16 vCPUs (AMD EPYC).", "levels of the glass in our DFT code, once with HSE06 and twice with dielectric-dependent PBE0, 6 runs (120 atoms): 236 to 462 s each on 16 vCPUs (AMD EPYC, Intel Xeon).", "melt and quench of the insulator on the channel with PET-MAD, 10 runs (275 atoms): 734 to 2,001 s each on 16 vCPUs (AMD EPYC, Intel Xeon).", "r²SCAN relaxation of the stack in our DFT code, 10 runs (275 atoms): 296 to 465 s each on 16 vCPUs (AMD EPYC, Intel Xeon)."]}